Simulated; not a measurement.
{"formula": "C4H6MnN6O3", "space_group": "P2_1/c", "property": "orbital make-up of the electronic states", "method": {"name": "r²SCAN+rVV10, with Löwdin's projections of the states", "program": "our DFT code", "known_error": "In our tests on 61 crystals, our DFT code and VASP agreed within 0.05 eV on a centre and 1 point on a share nine times in ten, but another choice of orbitals often changes a share by 10 to 60% of itself, and typically moves a centre by 0.1 eV, or by 0.3 for an early metal's d and 0.7 for a metal's p."}, "notes": ["Our DFT code projects the states on free atoms' orbitals, made orthogonal by Löwdin's method, and our own script averages over energy, so counts and shares are approximate.", "A shell's centre is the mean energy of the middle 80% of its filled states, over all its element's atoms, and its marks are the means around their 10% and 90% points. Its count includes its share of the bonds, so a formally empty shell has one too.", "What a shell has below the lowest energy that is counted, as in the 2s bands of N, O and F, is left out, so its count can be short.", "Energies are from the valence-band top, and states are counted down to −12 eV. A shell may have gaps between its marks, so its centre is a mean and needn't be a level. Weight in a distant band can pull a mark far out, and the centre too.", "The shares of the highest filled and the lowest empty state are means over any states that are degenerate with them. Those within 0.3 eV can differ, since a flatter band nearby can outweigh that state.", "The rest of the states lies in shells that aren't named, such as most elements' outer s, or in no orbital, as between the atoms. Most metals' empty p shells aren't projected on, so their neighbours' counts and shares take in part of that weight.", "The remaining notes are on the crystal's structure and ground state.", "Without a U, the gap in r²SCAN+rVV10 of a compound with moments on an open d shell can be several times too narrow.", "r²SCAN+rVV10 can choose the wrong magnetic order, or give one to a crystal that really has none."], "caution": "The crystal's structure or ground state is in some doubt; see the notes after the results.", "structure": {"cell": {"a": 7.406, "b": 11.062, "c": 12.046, "beta": 118.79}, "sites": [["Mn", "2a", 0, 0, 0], ["Mn", "2d", 0.5, 0, 0.5], ["C", "4e", 0.0696, 0.142, 0.3814], ["C", "4e", 0.1167, 0.1036, 0.7799], ["C", "4e", 0.1441, 0.2415, 0.6521], ["C", "4e", 0.2222, 0.6322, 0.1047], ["O", "4e", 0.339, 0.5422, 0.5885], ["O", "4e", 0.4784, 0.6602, 0.4449], ["O", "4e", 0.3847, 0.6017, 0.8216], ["N", "4e", 0.0448, 0.063, 0.8397], ["N", "4e", 0.1, 0.1709, 0.0907], ["N", "4e", 0.127, 0.6546, 0.1686], ["N", "4e", 0.2001, 0.1408, 0.714], ["N", "4e", 0.2474, 0.134, 0.4187], ["N", "4e", 0.3206, 0.6145, 0.0543], ["H", "4e", 0.3719, 0.6958, 0.3674], ["H", "4e", 0.3775, 0.598, 0.5397], ["H", "4e", 0.2358, 0.5907, 0.7709], ["H", "4e", 0.4015, 0.035, 0.0836], ["H", "4e", 0.5683, 0.0833, 0.7397], ["H", "4e", 0.5713, 0.7274, 0.4885]], "relaxed_in": "r²SCAN+rVV10", "starting_structure": "a measured one from the Crystallography Open Database"}, "values": {"filled_shells": {"Mn 3d": {"electrons_per_atom": 5.2, "centre_eV": -1.71, "lower_mark_eV": -5.3, "upper_mark_eV": -0.1}, "C 2p": {"electrons_per_atom": 1.8, "centre_eV": -5.44, "lower_mark_eV": -7.1, "upper_mark_eV": -3.5}, "O 2p": {"electrons_per_atom": 5.0, "centre_eV": -5.68, "lower_mark_eV": -8.9, "upper_mark_eV": -3.2}, "N 2p": {"electrons_per_atom": 3.5, "centre_eV": -4.51, "lower_mark_eV": -7.0, "upper_mark_eV": -1.7}, "H 1s": {"electrons_per_atom": 0.4, "centre_eV": -8.56, "lower_mark_eV": -9.0, "upper_mark_eV": -6.0}}, "shares_within_0.3_eV_of_the_valence_band_top_percent": {"Mn 3d": 68, "N 2p": 12, "O 2p": 7, "C 2p": 2, "the rest": 10}, "shares_within_0.3_eV_of_the_conduction_band_bottom_percent": {"Mn 3d": 57, "C 2p": 25, "N 2p": 12, "H 1s": 1, "the rest": 5}, "shares_of_the_highest_filled_state_percent": {"Mn 3d": 66, "N 2p": 16, "O 2p": 4, "C 2p": 3, "the rest": 11}, "shares_of_the_lowest_empty_state_percent": {"Mn 3d": 54, "C 2p": 28, "N 2p": 13, "the rest": 5}}, "ground_state": {"method": "r²SCAN+rVV10", "program": "our DFT code", "energy_above_hull_meV_per_atom": 230, "magnetic_order": "antiferromagnetic"}, "notes_on_the_results": {"notes": ["The remaining notes are on the crystal's structure and ground state.", "The crystal's relaxation moved far from the starting structure.", "Its volume ends 8% smaller than in the measured structure from which it began. The calculation leaves out thermal and zero-point expansion."]}, "run_times": {"this_property": ["Our DFT code, r²SCAN+rVV10 single point with density of states (160 atoms, 3×3×3 k-mesh, 150-point k-mesh for the density of states, spin-polarised): 72 min on 16 vCPUs (AMD EPYC)."]}}